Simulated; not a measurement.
{"series": "The residual resistivity of metals with S on sites of the host, about 12 for each 100 of all the crystal's sites", "what_changes": "the host", "about": "These values are gathered from the members' own records, and the series may have further members that aren't given here. A pair of members is compared in the methods that have both. The methods disagree on it if two put it in opposite orders, each by more than any stated margin, and it's otherwise too close to tell if one is within that margin. Signs are counted likewise. A percentage is null where the mean size is within the margin. Agreement between methods doesn't show that they're right.", "quantities": [{"quantity": "the residual resistivity, in µΩ·cm", "methods_and_checks": ["The Kubo–Greenwood formula on plane-wave DFT in VASP, with our own extrapolation from an added scattering rate η to none, in three random supercells of about 200 sites, with their atoms at rest after relaxations by a learned potential and then PBEsol. The cells' scatter leaves a value unsure by several per cent or more, in all the methods alike, so close members' order is unsure. We didn't calculate whether a crystal would hold so much disorder. We compared about 680 of our results with about 3 defects for each 100 sites, in PBEsol, with the dilute limit by another method and program, which they needn't match exactly. In hosts with ample carriers, about 530 defects with no spin gave a median of 0.99 times that limit, with four fifths between 0.78 and 1.22 times, and all between 0.3 and 2.5. Another 70 weak scatterers, whose limit is under 5 µΩ·cm, gave 0.8 to 2.3 times, and 34 that were run with spin 0.2 to 1.9. In semimetals and other hosts with few carriers, 46 gave 0.1 to 3.3 times. That leaves out the cases that we call unresolved and ten whose guests lay in another place, and no larger amount was compared. The functionals share these errors, so their spread is no bound on them. This method narrowly passed its lab check on crystals. r²SCAN (or PBEsol, for three with moments) was off by a factor of 1.32 on average, where our limit for passing is 1.35, against the measured residual resistivities of 21 crystals with 2 to 26% of vacancies or solutes. It gave 0.6 to 1.3 times the measured value, but 3.5 times for one nitride whose perfect crystal is unstable. It put in the right order all ten pairs that differ only in amount, and whose measured values differ by over 20%. None had interstitials or exchanged atoms, and none was of NiAl, TiN, Ru, Mo, Rh or Ir."], "members": [{"member": "Cu (fcc), with 12.0 for each 100 of all its sites", "r²SCAN": 123.0, "PBEsol": 116.0, "LDA": 115.0}, {"member": "Al (fcc), with 12.0 for each 100 of all its sites", "note": "In the relaxation up to 24% of a cell's atoms on sites moved by over 0.6 Å, so the lattice has partly rebuilt itself, and the name says only how it began. A cell changed its shape by 4%, which a film's surroundings might not allow.", "r²SCAN": 54.1, "PBEsol": 49.3, "LDA": 48.9}, {"member": "Ir (fcc), with 12.0 for each 100 of all its sites", "note": "In the relaxation up to 19 of a cell's atoms on sites moved by over 0.6 Å, so many of its defects may have changed their form, and the name says only how they began. A relaxation stopped early, with forces of up to 0.41 eV/Å and pressures of up to 0.4 GPa.", "r²SCAN": 56.3, "PBEsol": 54.8, "LDA": 54.2}, {"member": "Mo (bcc), with 12.0 for each 100 of all its sites", "r²SCAN": 86.0, "PBEsol": 82.8, "LDA": 81.9}, {"member": "Rh (fcc), with 12.0 for each 100 of all its sites", "note": "In the relaxation up to 20 of a cell's atoms on sites moved by over 0.6 Å, so many of its defects may have changed their form, and the name says only how they began. A relaxation stopped early, with forces of up to 0.19 eV/Å and pressures of up to 0.2 GPa.", "r²SCAN": 50.3, "PBEsol": 49.0, "LDA": 48.8}, {"member": "Ru (hcp), with 12.0 for each 100 of all its sites", "note": "In the relaxation up to 13 of a cell's atoms on sites moved by over 0.6 Å, so many of its defects may have changed their form, and the name says only how they began.", "r²SCAN": 74.2, "PBEsol": 73.5, "LDA": 73.0}, {"member": "W (bcc), with 12.0 for each 100 of all its sites", "note": "Spin–orbit coupling, which these values lack, raised the resistivity of a lone defect of their sort by 46% in our other runs. A relaxation stopped early, with forces of up to 0.52 eV/Å and pressures of up to 0.4 GPa.", "r²SCAN": 108.0, "PBEsol": 103.0, "LDA": 101.0}], "agreement": {"margin": 2.0, "all methods": {"on_each_member's_sign": {"agree": 7, "disagree": 0}, "on_each_pair's_order": {"agree": 20, "disagree": 0, "too_close_to_tell": 1}}, "PBEsol against r²SCAN": {"on_each_member's_sign": {"agree": 7, "disagree": 0}, "on_each_pair's_order": {"agree": 20, "disagree": 0, "too_close_to_tell": 1}, "mean_difference": -3.36, "mean_absolute_difference_as_percent_of_the_mean_size": 4.3, "mean_absolute_difference_in_changes_between_members_as_percent_of_their_mean_size": 8.3}, "LDA against r²SCAN": {"on_each_member's_sign": {"agree": 7, "disagree": 0}, "on_each_pair's_order": {"agree": 20, "disagree": 0, "too_close_to_tell": 1}, "mean_difference": -4.16, "mean_absolute_difference_as_percent_of_the_mean_size": 5.3, "mean_absolute_difference_in_changes_between_members_as_percent_of_their_mean_size": 9.7}}}]}